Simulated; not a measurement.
{"material": "amorphous Si₀.₇Er₀.₃O₁.₈₅ on 4H-SiC", "family": "amorphous insulators on GaN and silicon carbide", "design": {"channel": "4H-SiC", "host": "Si", "guest": "Er", "share": 0.3, "nitrogen": 0}, "what": "one cell of amorphous Si₀.₇Er₀.₃O₁.₈₅", "formula": "Er12O74Si28", "method": "Quenched from the melt with the learned potential PET-MAD, which also gave the vibrations, and relaxed with its cell in r²SCAN (our DFT code). The gap with vibrations is from one snapshot, so its difference from the gap at rest is noisy. A gap is at Γ. It passes over one filled level for every 20 anions, and up to as many empty ones that are spread over fewer than ten atoms. The optical permittivity is from r²SCAN in VASP.", "check_against_measurements": {"summary": "Barriers for holes were compared with 18 photoemission values from three groups, mostly of simple oxides on GaN. A change of insulator within one group's values was 0.63 eV off, against 1.03 eV for predicting no change, but among the metal oxides alone it was hardly better than predicting no change. Barriers for electrons failed the same check (1.6 eV off, no better than no change), and oxynitrides, the interface's own dipole and the other properties are unchecked.", "properties": {"barrier for holes": {"bar": "missed, with an error in a change of 0.63 eV, where 0.5 was allowed and predicting no change gives 1.03", "least_change_taken_as_resolved": "0.65 eV"}}, "failed": {"barrier for electrons": "an error in a change of 1.63 eV, against a bar of 0.50 and 1.60 for predicting no change"}}, "known_limit": "Against 12 measured cases on GaN and SiC, ten of this method's conduction edges were within about 0.8 eV, as often high as low. MgO's was about 3 eV too low, and that of an oxide of Al and Ti 1.5 eV too high. So a change in the barrier for electrons between insulators was no better than predicting none. Where our DFT code holds a lanthanide's 4f shell in the core, it uses pslibrary's PAW files with an added f projector. That projector was set by agreement with VASP, so a repeat in VASP isn't wholly independent.", "caveats": ["The learned potential treated Er as Y. DFT has Er with its 4f shell in the core, so the edges leave out any 4f levels.", "By our own rule, a cell is partly crystallised if its cations' strongest Bragg peak is over half a perfect crystal's. Glassy ones have 0.15 to 0.4 of it, and some lie between.", "The hybrid's gaps of these glasses can miss those of real films by about 2 eV either way. Silica's is 9.9 eV against a measured 8.9 (Afanas'ev and Stesmans, 2000), and MgO's barriers on GaN are 2.3 eV for holes and 0.1 for electrons, against a measured 1.2 and 2.8 (Supardan and colleagues, 2019)."], "quench_ps": 13.8, "partly_crystallised": false, "density_g_cm3": 4.166, "optical_permittivity_zz": 2.611, "gap_ev": {"r2scan": 5.164, "hse06": 6.264, "dielectric_dependent_pbe0": 8.338, "dielectric_dependent_pbe0_with_vibrations": 7.972}, "cations": {"Er": {"anions_around": 6.583, "median_bond_angstrom": 2.308}, "Si": {"anions_around": 4.071, "median_bond_angstrom": 1.631}}, "largest_force_left_ev_angstrom": 0.045, "structure_from_learned_potential": {"lattice_angstrom": [[11.696, 0.0, 0.0], [0.0, 11.696, 0.0], [0.0, 0.0, 11.696]], "sites_fractional": [["O", 0.3195, 0.467, 0.4797], ["O", 0.3943, 0.1036, 0.2242], ["O", 0.7401, 0.8342, 0.9467], ["O", 0.6792, 0.9321, 0.544], ["Si", 0.2016, 0.665, 0.0456], ["Si", 0.8095, 0.6273, 0.3813], ["Er", 0.6058, 0.2183, 0.832], ["Si", 0.8099, 0.5997, 0.1417], ["O", 0.3253, 0.9171, 0.437], ["O", 0.1519, 0.7071, 0.4719], ["O", 0.1689, 0.6708, 0.9135], ["Si", 0.6948, 0.0357, 0.0737], ["O", 0.5892, 0.8297, 0.3598], ["O", 0.3212, 0.5885, 0.0469], ["O", 0.2212, 0.7767, 0.3058], ["Si", 0.259, 0.8587, 0.2035], ["Er", 0.6542, 0.4068, 0.5305], ["O", 0.2321, 0.9972, 0.6233], ["O", 0.4158, 0.2998, 0.3572], ["Er", 0.3099, 0.3736, 0.6685], ["O", 0.3539, 0.3631, 0.0337], ["Si", 0.9361, 0.3693, 0.0797], ["O", 0.8489, 0.7267, 0.1109], ["Si", 0.4819, 0.8668, 0.0853], ["O", 0.785, 0.7547, 0.4364], ["O", 0.4163, 0.9353, 0.983], ["Si", 0.2845, 0.7765, 0.4439], ["O", 0.6772, 0.1291, 0.18], ["O", 0.6559, 0.3791, 0.9366], ["O", 0.7217, 0.3275, 0.7123], ["O", 0.6042, 0.7212, 0.5634], ["O", 0.2404, 0.2806, 0.8521], ["O", 0.6821, 0.0956, 0.9539], ["Si", 0.8809, 0.2134, 0.4182], ["O", 0.5217, 0.5019, 0.3999], ["O", 0.0131, 0.8222, 0.6177], ["O", 0.4346, 0.1702, 0.9463], ["O", 0.2374, 0.7965, 0.0828], ["O", 0.726, 0.7065, 0.77], ["Si", 0.4562, 0.2198, 0.4656], ["Si", 0.3636, 0.2923, 0.9132], ["Si", 0.0209, 0.525, 0.699], ["O", 0.341, 0.5372, 0.7038], ["Si", 0.5967, 0.9851, 0.6477], ["O", 0.8485, 0.2659, 0.1169], ["O", 0.6601, 0.3606, 0.169], ["O", 0.9087, 0.4191, 0.7011], ["O", 0.7275, 0.6138, 0.2572], ["Si", 0.6379, 0.4412, 0.057], ["O", 0.3498, 0.1372, 0.5065], ["Si", 0.3518, 0.0561, 0.9565], ["Si", 0.0962, 0.3019, 0.2676], ["Si", 0.7409, 0.2519, 0.2006], ["O", 0.9339, 0.6249, 0.3295], ["O", 0.8976, 0.0929, 0.479], ["O", 0.1851, 0.8629, 0.7959], ["O", 0.5869, 0.9543, 0.1177], ["Si", 0.6656, 0.8124, 0.474], ["Er", 0.3009, 0.7052, 0.773], ["O", 0.1147, 0.6123, 0.1337], ["Si", 0.6126, 0.67, 0.6968], ["Si", 0.7379, 0.8449, 0.8096], ["O", 0.0827, 0.0699, 0.7654], ["Er", 0.11, 0.593, 0.3124], ["O", 0.5189, 0.5026, 0.0921], ["O", 0.3891, 0.694, 0.3927], ["O", 0.8974, 0.491, 0.1394], ["Si", 0.263, 0.1026, 0.1886], ["O", 0.2013, 0.9816, 0.2208], ["O", 0.9686, 0.8547, 0.9782], ["O", 0.4022, 0.8741, 0.2043], ["Si", 0.8478, 0.3002, 0.6609], ["Er", 0.5254, 0.6684, 0.2639], ["O", 0.4911, 0.6972, 0.7483], ["O", 0.4468, 0.3353, 0.8124], ["Er", 0.5299, 0.0148, 0.2987], ["O", 0.9922, 0.2489, 0.3456], ["O", 0.525, 0.7394, 0.0891], ["O", 0.4844, 0.3113, 0.5672], ["O", 0.5595, 0.1396, 0.4272], ["Si", 0.3449, 0.0026, 0.5456], ["Er", 0.943, 0.0071, 0.638], ["Si", 0.0679, 0.7017, 0.5815], ["Er", 0.429, 0.6075, 0.5561], ["Er", 0.0558, 0.2718, 0.8231], ["Si", 0.3983, 0.4357, 0.3705], ["O", 0.9469, 0.5906, 0.8032], ["O", 0.0556, 0.3309, 0.1356], ["O", 0.9872, 0.5851, 0.5714], ["O", 0.8536, 0.898, 0.7609], ["Er", 0.7798, 0.4951, 0.8249], ["O", 0.7237, 0.553, 0.038], ["O", 0.8364, 0.3023, 0.5225], ["Si", 0.1976, 0.9933, 0.7579], ["O", 0.3192, 0.7561, 0.584], ["O", 0.3621, 0.4865, 0.2415], ["O", 0.6276, 0.111, 0.6844], ["O", 0.1273, 0.6468, 0.6982], ["O", 0.1401, 0.414, 0.3283], ["Er", 0.0231, 0.7699, 0.828], ["O", 0.3035, 0.0465, 0.8288], ["O", 0.6228, 0.9011, 0.7578], ["O", 0.8083, 0.9609, 0.106], ["O", 0.1908, 0.2031, 0.2465], ["Si", 0.3819, 0.4795, 0.102], ["O", 0.2556, 0.0979, 0.0465], ["O", 0.9407, 0.3699, 0.9413], ["Si", 0.8483, 0.8454, 0.0371], ["O", 0.115, 0.4184, 0.7115], ["O", 0.7611, 0.5296, 0.4605], ["O", 0.6336, 0.5334, 0.6781], ["O", 0.7724, 0.2463, 0.3342], ["O", 0.9147, 0.1936, 0.7116], ["O", 0.4635, 0.9689, 0.6098]]}, "structure_after_r2scan": {"lattice_angstrom": [[12.098, 0.118, 0.365], [0.118, 11.374, 0.123], [0.365, 0.123, 11.535]], "sites_fractional": [["O", 0.3248, 0.4638, 0.4813], ["O", 0.3882, 0.107, 0.2239], ["O", 0.73, 0.838, 0.9332], ["O", 0.6562, 0.9324, 0.5386], ["Si", 0.2115, 0.6599, 0.06], ["Si", 0.8094, 0.632, 0.37], ["Er", 0.6034, 0.2244, 0.8281], ["Si", 0.812, 0.6035, 0.1215], ["O", 0.3349, 0.9266, 0.4383], ["O", 0.1566, 0.7321, 0.4861], ["O", 0.1731, 0.6537, 0.93], ["Si", 0.6858, 0.0428, 0.0721], ["O", 0.5866, 0.8272, 0.3515], ["O", 0.3362, 0.5974, 0.0488], ["O", 0.2326, 0.7718, 0.3116], ["Si", 0.2613, 0.8581, 0.2048], ["Er", 0.665, 0.3991, 0.5332], ["O", 0.2263, 0.9934, 0.6275], ["O", 0.4282, 0.2964, 0.3563], ["Er", 0.3125, 0.3643, 0.6662], ["O", 0.359, 0.3655, 0.0315], ["Si", 0.9428, 0.3637, 0.0795], ["O", 0.8622, 0.7258, 0.0723], ["Si", 0.4857, 0.8671, 0.0794], ["O", 0.7767, 0.7595, 0.4288], ["O", 0.4205, 0.9304, 0.9754], ["Si", 0.2918, 0.7808, 0.4484], ["O", 0.6746, 0.1329, 0.1826], ["O", 0.6605, 0.3803, 0.9326], ["O", 0.733, 0.3229, 0.716], ["O", 0.5962, 0.7131, 0.556], ["O", 0.2475, 0.2849, 0.851], ["O", 0.6771, 0.1059, 0.9504], ["Si", 0.8795, 0.2027, 0.4211], ["O", 0.5226, 0.5049, 0.3897], ["O", 0.017, 0.8246, 0.6552], ["O", 0.4324, 0.1669, 0.9364], ["O", 0.2321, 0.8005, 0.0845], ["O", 0.7149, 0.7082, 0.7574], ["Si", 0.4615, 0.2202, 0.4709], ["Si", 0.3654, 0.2957, 0.9088], ["Si", 0.0208, 0.5194, 0.7006], ["O", 0.3361, 0.53, 0.7015], ["Si", 0.5786, 0.9876, 0.6477], ["O", 0.8577, 0.2595, 0.1261], ["O", 0.6731, 0.3658, 0.1722], ["O", 0.9048, 0.4312, 0.6889], ["O", 0.7375, 0.6276, 0.2439], ["Si", 0.6439, 0.4413, 0.0559], ["O", 0.3491, 0.1527, 0.5283], ["Si", 0.3518, 0.0524, 0.9518], ["Si", 0.0906, 0.3056, 0.2728], ["Si", 0.7458, 0.2489, 0.2071], ["O", 0.9355, 0.6311, 0.3274], ["O", 0.8967, 0.0824, 0.4907], ["O", 0.1876, 0.8512, 0.8086], ["O", 0.5764, 0.9638, 0.115], ["Si", 0.6563, 0.8131, 0.467], ["Er", 0.3017, 0.694, 0.7776], ["O", 0.1342, 0.6044, 0.1596], ["Si", 0.6066, 0.664, 0.6923], ["Si", 0.719, 0.8516, 0.7951], ["O", 0.0848, 0.0658, 0.7826], ["Er", 0.1044, 0.5995, 0.339], ["O", 0.5237, 0.4974, 0.0927], ["O", 0.3969, 0.698, 0.3938], ["O", 0.8972, 0.493, 0.1243], ["Si", 0.2627, 0.1068, 0.1918], ["O", 0.2032, 0.9831, 0.2311], ["O", 0.9471, 0.8853, 0.9359], ["O", 0.3991, 0.8715, 0.1978], ["Si", 0.8586, 0.3027, 0.6609], ["Er", 0.5331, 0.6677, 0.2641], ["O", 0.4853, 0.6815, 0.7478], ["O", 0.4493, 0.3402, 0.8048], ["Er", 0.5096, 0.0071, 0.2993], ["O", 0.9872, 0.2386, 0.342], ["O", 0.5359, 0.739, 0.0872], ["O", 0.4957, 0.3178, 0.563], ["O", 0.5479, 0.1207, 0.4303], ["Si", 0.3421, 0.0089, 0.5538], ["Er", 0.9485, 0.0094, 0.6536], ["Si", 0.0775, 0.7104, 0.6007], ["Er", 0.4311, 0.6027, 0.5541], ["Er", 0.0682, 0.2586, 0.8269], ["Si", 0.4059, 0.4353, 0.3682], ["O", 0.9454, 0.5872, 0.8088], ["O", 0.0566, 0.337, 0.1401], ["O", 0.0053, 0.5934, 0.5723], ["O", 0.8128, 0.9256, 0.7298], ["Er", 0.7739, 0.5015, 0.8145], ["O", 0.7249, 0.5565, 0.0279], ["O", 0.8408, 0.301, 0.5225], ["Si", 0.1955, 0.9855, 0.7674], ["O", 0.3231, 0.7525, 0.5886], ["O", 0.3627, 0.483, 0.2424], ["O", 0.6046, 0.1176, 0.6809], ["O", 0.1316, 0.6394, 0.7102], ["O", 0.1213, 0.4161, 0.3441], ["Er", 0.0373, 0.7477, 0.8535], ["O", 0.2988, 0.0409, 0.829], ["O", 0.5983, 0.8993, 0.7601], ["O", 0.7932, 0.9592, 0.0974], ["O", 0.1919, 0.2121, 0.2499], ["Si", 0.3901, 0.48, 0.1023], ["O", 0.2587, 0.0967, 0.0486], ["O", 0.956, 0.3536, 0.9409], ["Si", 0.8375, 0.8556, 0.0105], ["O", 0.1097, 0.4071, 0.7087], ["O", 0.7569, 0.527, 0.4462], ["O", 0.6409, 0.5254, 0.6775], ["O", 0.7708, 0.2355, 0.3433], ["O", 0.9329, 0.2004, 0.7118], ["O", 0.4493, 0.9685, 0.6212]]}, "run_times": ["r²SCAN and HSE06 on the channel's crystal in our DFT code (8 atoms): 8 s on 16 vCPUs (Intel Xeon).", "melt, quench and vibrations of the glass with PET-MAD, 6 runs (114 atoms): 875 to 1,836 s each on 4 vCPUs (AMD EPYC, Intel Xeon).", "r²SCAN relaxation of the glass in our DFT code, 6 runs (114 atoms): 257 to 778 s each on 16 vCPUs (AMD EPYC, Intel Xeon).", "levels of the glass in our DFT code, once with HSE06 and twice with dielectric-dependent PBE0, 6 runs (114 atoms): 274 to 565 s each on 16 vCPUs (AMD EPYC).", "melt and quench of the insulator on the channel with PET-MAD, 10 runs (277 atoms): 993 to 1,587 s each on 16 vCPUs (AMD EPYC).", "r²SCAN relaxation of the stack in our DFT code, 10 runs (373 atoms): 217 to 837 s each on 16 vCPUs (AMD EPYC, Intel Xeon)."]}